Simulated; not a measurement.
{"formula": "Ba3ZnNb2O9", "space_group": "P-3m1", "property": "lattice thermal conductivity", "of": {"temperature_K": 600}, "method": {"name": "the phonons' Boltzmann equation with three-phonon, four-phonon and isotope scattering, and wave-like tunnelling between branches, on forces from r²SCAN", "program": "The DFT code, phono3py 4.13 and FourPhonon 1.3, with our own scripts for the force constants", "known_error": "In our test of r²SCAN near 300 K on 7 crystals with such strongly damped phonons, it was typically a factor of 1.4 from the measured value, and mostly too low."}, "notes": ["The crystal is taken as perfectly ordered, and any mixing of its elements on one kind of site, as in a solid solution, would usually lower the conductivity, and greatly if their masses differ widely.", "The conductivity is a mean over directions, for the perfect lattice as it is at 0 K, whether or not that survives to this temperature.", "The force constants were fitted to the forces in 84 randomly displaced supercells, with Born charges found by perturbation theory with r²SCAN.", "The strongest bonds set the cubic forces' share, which says little of a loosely held atom.", "The carriers' medians are weighted by the heat that each mode carries, and that of the free path needn't be the product of the other two. These medians follow whichever modes still carry the heat, so more scattering can raise them.", "Branches are counted from the lowest at each wavevector.", "The phonons' mesh has 567 wavevectors, and a listed mode's share of the heat is that of all its equivalent wavevectors together. The modes nearest Γ also stand for the longer waves that the mesh misses, so their shares, and those of the lowest frequencies, depend on the mesh.", "Tunnelling between branches is in the conductivity, and is left out of the shares of the heat and of the medians.", "The grains' walls are taken to scatter every phonon. The values by axis within one grain have the bulk crystal's tunnelling.", "An element's sites are numbered in the order in which the structure lists them.", "Wavevectors q are in the reciprocal axes of the conventional cell.", "The remaining notes are on the crystal's structure and ground state.", "In a wide-gap oxide of Ti, V, Nb, Ta, Mo or W, the gap in r²SCAN is typically 0 to 15% below the measured edge of absorption, by our tests."], "caution": "Some of these results are doubtful; see the notes after them.", "structure": {"cell": {"a": 5.789, "c": 7.11}, "sites": [["Ba", "1a", 0, 0, 0], ["Ba", "2d", "1/3", "2/3", 0.3352], ["Zn", "1b", 0, 0, 0.5], ["Nb", "2d", "1/3", "2/3", 0.8227], ["O", "3e", 0.5, 0, 0], ["O", "6i", 0.1722, 0.8278, 0.6757]], "relaxed_in": "r²SCAN", "starting_structure": "a calculated one from the Materials Project"}, "values": {"conductivity_W_per_m_K": 2.2, "conductivity_by_axis_W_per_m_K": {"a": 2.3, "b": 2.3, "c": 2.0}, "isotopically_pure_conductivity_W_per_m_K": 2.2, "conductivity_in_100_nm_grains_W_per_m_K": 2.0, "conductivity_by_axis_within_one_100_nm_grain_W_per_m_K": {"a": 2.1, "b": 2.1, "c": 1.8}, "frequency_below_which_heat_is_carried_in_100_nm_grains_cm-1": {"50%": 85, "90%": 346}, "percent_of_heat_by_the_lowest_three_branches_in_100_nm_grains": 51, "lattice_thermal_diffusivity_mm2_per_s": 0.79, "isochoric_heat_capacity_MJ_per_m3_K": 2.85, "heat_carriers": {"median_free_path_nm": 4.3, "median_speed_km_per_s": 2.7, "median_lifetime_ps": 1.9, "percent_of_heat_capacity_that_carries_half_the_heat": 1.3}, "frequency_below_which_heat_is_carried_cm-1": {"50%": 75, "90%": 328}, "percent_of_heat_by_frequency_cm-1": {"0 to 50": 34, "50 to 100": 26, "100 to 150": 8, "150 to 200": 10, "200 to 250": 5, "250 to 300": 3, "300 to 350": 5, "350 to 400": 4, "over 400": 5}, "percent_of_heat_by_branch": {"1": 14, "2": 21, "3": 24, "4": 1, "5": 1, "6": 1, "7 to 45": 39}, "modes_that_carry_the_most_heat": [{"branch": 3, "at": "q = (1/9, 0, 0)", "equivalent_wavevectors": 6, "frequency_cm-1": 46, "speed_km_per_s": 6.0, "lifetime_ps": 9.6, "percent_of_heat": 8.7}, {"branch": 3, "at": "q = (0, 0, 1/7)", "equivalent_wavevectors": 2, "frequency_cm-1": 43, "speed_km_per_s": 6.2, "lifetime_ps": 13, "percent_of_heat": 4.1}, {"branch": 3, "at": "q = (1/9, 0, 1/7)", "equivalent_wavevectors": 6, "frequency_cm-1": 60, "speed_km_per_s": 5.5, "lifetime_ps": 5.4, "percent_of_heat": 3.5}, {"branch": 2, "at": "q = (1/9, 0, 0)", "equivalent_wavevectors": 6, "frequency_cm-1": 25, "speed_km_per_s": 3.4, "lifetime_ps": 12, "percent_of_heat": 3.4}, {"branch": 1, "at": "q = (0, 1/9, 1/7)", "equivalent_wavevectors": 6, "frequency_cm-1": 36, "speed_km_per_s": 3.3, "lifetime_ps": 12, "percent_of_heat": 2.7}, {"branch": 2, "at": "q = (0, 1/9, 1/7)", "equivalent_wavevectors": 6, "frequency_cm-1": 36, "speed_km_per_s": 3.4, "lifetime_ps": 11, "percent_of_heat": 2.6}, {"branch": 2, "at": "q = (1/9, 0, 1/7)", "equivalent_wavevectors": 6, "frequency_cm-1": 36, "speed_km_per_s": 3.5, "lifetime_ps": 9.3, "percent_of_heat": 2.4}, {"branch": 3, "at": "q = (0, 1/9, 1/7)", "equivalent_wavevectors": 6, "frequency_cm-1": 55, "speed_km_per_s": 5.3, "lifetime_ps": 3.3, "percent_of_heat": 2.0}], "heat_capacity_weighted_anharmonic_linewidth_percent_of_frequency": 5.7, "cubic_forces_at_classical_thermal_displacements_percent_of_harmonic": 20, "four_phonon_percent_of_heat_carrying_phonons_scattering": 15, "tunnelling_percent_of_conductivity": 31}, "ground_state": {"method": "r²SCAN", "program": "dft", "energy_above_hull_meV_per_atom": 0, "magnetic_order": "none"}, "notes_on_the_results": {"notes": ["The conductivity would be 13% higher without four-phonon scattering, and unchanged in the relaxation-time approximation.", "Our own correction for the longest sound waves, which phono3py's mesh samples poorly, gives 9% of the conductivity.", "Tunnelling isn't calculated again for the mean values without four-phonon scattering, with one isotope of each element and in grains, but is held at 0.70 W/(m K).", "By the fitted force constants, the lowest optical mode at Γ is 96 cm⁻¹, moving the atoms mostly along c, with 92% of its kinetic energy on Ba (64% on Ba1 and 27% on Ba2); and the lowest mode of the waves that double the cell, at A, is 56 cm⁻¹, moving the atoms mostly perpendicular to c, with 60% of its kinetic energy on Ba (33% on Ba1 and 27% on Ba2), 26% on Nb and 14% on O.", "At 600 K its phonons are strongly damped. Heat then also shifts their frequencies, which is left out, and can change the value by a third or more.", "A separate calculation of its harmonic spectrum, by frozen waves, found no imaginary mode at its own wavevectors."]}, "run_times": {"this_property": ["Drawing of randomly displaced supercells: 3 s on 4 vCPUs (Intel Xeon).", "r²SCAN single point, 72 runs: from 8 s (60 atoms, 6 k-points) to 22 s (75 atoms, 9 k-points) on 16 vCPUs (AMD EPYC), summing to 16 min.", "r²SCAN single point, 16 runs (45 atoms): from 14 s to 37 s (both of those: 2×2×2 k-mesh) on 4 vCPUs (AMD EPYC), summing to 6.1 min.", "r²SCAN DFPT permittivity and Born charges with their ground state (15 atoms, 4×4×4 k-mesh, further k-points of its own for the field's response): 10 s on 16 vCPUs (AMD EPYC).", "phono3py and FourPhonon, phonon Boltzmann transport with three-phonon scattering and randomly sampled four-phonon processes, after a fit of force constants to given forces (15 atoms, 567 three-phonon q-points): 4.5 min on 16 vCPUs (AMD EPYC).", "Together these used 5.8 vCPU-hours."]}}